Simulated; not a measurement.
{"material": "amorphous SiO₂/largely crystalline HfO₂ with an oxide layer of Mg", "family": "dipole layers between amorphous silica and largely crystalline hafnia", "design": {"dopant": "Mg", "codopant": null, "share": 50}, "added_cations_1e14_per_cm2": {"Mg": 7.26}, "method": "Learned potentials made this structure. NEP89 quenched the two films, and PET-MAD relaxed them, and then, with every mass set to 25 u, melted the middle of the stack at 5000 K, held it at 3200 K for 4.5 ps, cooled it to 1400 K in 9 ps and then to 100 K, and relaxed it. r²SCAN at 500 eV (PAW, Γ point, dipole correction) then relaxed it for up to 12 steps, towards 0.12 eV/Å. Atoms tagged 0 stayed where the potentials put them, and those tagged 2 moved as one body. A threshold shift is the vacuum step of a blank, which is the same stack with a layer of HfO₂, less this stack's.", "check_against_measurements": "This method missed its check: for six elements, differences between mean shifts were 0.32 V off, where 0.25 was allowed and predicting no change gives 0.44. That supports a large change's direction, and not its size. The other quantities are unchecked.", "limits": "There is no silicon channel, gate metal or fixed charge, and the layer was put at the interface by hand. The potentials have no explicit long-range electrostatics. PET-MAD's energies favour large dipoles more than r²SCAN's do, so it probably exaggerates differences between layers. The slab's free faces can set its gap.", "note": "This is one small glass. Its step scatters by about 0.8 V from glass to glass, so only the mean of many is a prediction. A state's shares are as the DFT code divides it among the atoms, and another division would give other shares.", "caution": "Some of these results are doubtful; see the notes after them.", "zero_of_the_shifts": "The blank only adds HfO₂ to HfO₂, which should shift nothing, yet its vacuum step lies 0.26 ± 0.05 V from that of the stack with no layer, for an unknown cause. So the zero of these shifts is unsure by about that much, and those from the blank were mostly more negative than the measured ones.", "threshold_shift_of_all_cells_V": {"mean": -0.404, "standard_error": 0.085, "cells": 128, "mean_from_the_stack_with_no_layer": -0.139}, "r2SCAN": {"vacuum_step_hafnia_less_silica_eV": -1.614, "slab_gap_eV": 3.932, "highest_filled_state_shares": {"O": 0.94, "Si": 0.02, "Hf": 0.02, "Mg": 0.02}, "lowest_empty_state_shares": {"O": 0.4, "Si": 0.0, "Hf": 0.6, "Mg": 0.0}, "threshold_shift_V": 0.192, "largest_force_left_eV_per_angstrom": 0.117, "dopants": {"Mg": {"effective_coordination_number": 4.19, "oxygen_bond_angstrom": 2.048, "share_of_its_oxygens_on_Si": 0.42, "share_of_its_oxygens_on_Hf": 0.69}}, "Si_O_Si_bridges": 42, "oxygens_on_one_Si": 13, "O_O_bonds": 0}, "structure_from_the_learned_potentials": {"cell_angstrom": [10.5, 10.5, 28.0], "elements": "O O Si O O O O O O Si Si O Si Si Si O O O Si O O O Si O O O Si Si O O Si O O O Si O Si O O Si O O O O O Si O Si O Si Si O O Si Si Si O O O O O Si O O O O Si Si O O O O Hf Hf O Hf O O Hf O Hf O O Hf Hf O Hf O Hf O O O O O O Hf O O O O O Hf O Hf O O Hf Hf O O Hf O O O O O O O O O Hf O O O O Hf O O Hf Hf Hf O O Hf O Hf Hf O O O O O Hf O O O O O O Mg O O Mg Mg Mg Mg Mg Mg O Mg", "tags": "1000010001111101010001000001111010010001110111011001110010010001001010101112121211112221212222111111221111212121222121221211221211112222222211221111111111111111", "positions_angstrom": [[5.12, 4.256, 10.142], [2.27, 1.735, 8.35], [4.449, 5.534, 6.152], [8.019, 7.15, 5.159], [8.524, 3.012, 6.384], [10.366, 5.168, 10.422], [5.318, 6.712, 5.411], [0.569, 9.319, 8.6], [6.514, 10.289, 7.65], [2.972, 0.818, 9.667], [1.574, 7.406, 12.298], [5.945, 8.97, 9.825], [9.977, 1.048, 13.988], [5.603, 0.502, 13.597], [6.81, 8.898, 8.467], [8.671, 1.745, 13.329], [5.598, 1.404, 5.787], [8.331, 9.074, 9.07], [6.651, 0.181, 6.052], [6.735, 7.722, 7.357], [9.37, 0.597, 7.803], [6.501, 1.105, 10.386], [8.494, 4.187, 7.496], [1.124, 5.967, 8.275], [9.398, 8.479, 6.85], [2.342, 7.92, 7.128], [1.857, 1.486, 6.762], [9.783, 3.678, 10.158], [4.103, 0.032, 10.861], [9.794, 3.378, 18.059], [0.4, 1.142, 11.254], [7.057, 4.287, 8.197], [3.502, 4.049, 12.348], [2.818, 5.676, 6.058], [5.484, 4.293, 8.542], [1.356, 0.138, 16.798], [4.62, 2.615, 6.284], [8.17, 0.663, 5.615], [8.886, 5.684, 7.08], [3.087, 5.179, 13.51], [1.649, 8.854, 13.049], [1.627, 4.97, 14.252], [1.88, 10.378, 6.53], [2.929, 6.594, 12.713], [4.091, 10.481, 13.977], [1.258, 5.828, 9.879], [4.791, 5.529, 7.747], [0.274, 5.881, 14.292], [6.126, 9.978, 12.391], [1.972, 9.331, 7.763], [1.638, 6.504, 6.808], [8.368, 3.118, 10.646], [0.711, 1.12, 12.901], [3.588, 3.825, 10.736], [9.27, 1.555, 6.48], [6.573, 7.714, 5.737], [1.476, 7.246, 10.666], [0.367, 1.914, 6.203], [4.869, 4.063, 5.552], [0.44, 2.681, 10.713], [4.868, 2.918, 7.886], [9.285, 6.987, 6.198], [3.149, 9.836, 8.755], [3.468, 2.288, 10.368], [9.59, 3.572, 8.524], [6.321, 9.27, 5.265], [5.704, 10.272, 10.835], [9.541, 9.507, 8.106], [1.762, 0.418, 10.752], [3.066, 2.214, 5.965], [2.524, 4.845, 10.081], [0.346, 6.641, 5.807], [6.387, 7.034, 17.31], [8.31, 4.584, 18.716], [6.627, 0.478, 19.105], [3.145, 0.639, 21.304], [6.828, 3.035, 15.667], [8.394, 9.731, 20.825], [5.028, 9.596, 18.74], [6.643, 7.326, 22.838], [10.372, 1.678, 17.198], [6.833, 8.479, 18.704], [10.151, 5.672, 19.196], [6.404, 1.682, 17.125], [10.144, 5.887, 21.315], [3.14, 4.513, 22.788], [8.398, 3.222, 22.411], [9.526, 4.976, 14.656], [4.896, 8.474, 22.409], [4.861, 0.18, 17.037], [1.396, 7.003, 21.022], [4.893, 1.757, 21.018], [4.895, 7.005, 21.02], [3.142, 9.763, 22.772], [8.369, 0.797, 17.168], [8.451, 9.713, 18.608], [10.106, 8.414, 19.101], [0.248, 6.642, 12.86], [0.242, 7.186, 15.344], [10.24, 0.507, 19.042], [10.143, 7.325, 22.837], [3.144, 5.886, 21.315], [3.105, 0.084, 19.116], [1.296, 4.379, 18.617], [1.67, 2.577, 17.812], [6.894, 3.213, 18.443], [6.644, 5.889, 21.312], [4.986, 4.353, 18.624], [10.148, 2.072, 22.831], [6.572, 5.681, 19.227], [8.394, 8.477, 22.41], [3.085, 8.247, 15.418], [8.399, 4.481, 20.832], [1.398, 1.757, 21.013], [1.39, 9.728, 20.824], [1.308, 5.664, 17.177], [6.647, 9.769, 22.781], [8.303, 6.025, 17.289], [4.9, 9.73, 20.825], [10.149, 4.515, 22.789], [1.254, 9.623, 18.712], [3.144, 2.069, 22.838], [6.439, 8.174, 15.746], [4.583, 2.662, 17.64], [4.89, 4.479, 20.832], [4.894, 3.222, 22.413], [4.455, 7.96, 17.858], [6.645, 4.516, 22.783], [1.305, 8.935, 15.324], [8.32, 3.435, 14.392], [10.17, 7.049, 17.513], [3.139, 5.167, 19.137], [8.393, 7.006, 21.02], [10.146, 0.638, 21.305], [6.644, 2.075, 22.834], [1.395, 8.472, 22.409], [6.644, 0.64, 21.306], [3.147, 7.323, 22.841], [10.144, 9.767, 22.78], [8.396, 1.756, 21.018], [1.462, 8.177, 17.376], [7.088, 4.132, 13.124], [1.397, 3.221, 22.411], [1.395, 4.477, 20.83], [10.191, 2.12, 15.249], [4.997, 5.585, 17.101], [5.552, 2.023, 13.088], [6.504, 0.267, 14.946], [4.209, 5.047, 14.604], [7.993, 9.481, 15.381], [8.983, 8.679, 16.923], [9.881, 10.061, 14.623], [2.831, 10.34, 12.44], [8.301, 1.226, 9.817], [3.162, 1.334, 17.467], [6.749, 2.776, 11.673], [3.149, 6.74, 16.855], [4.782, 9.278, 15.483], [9.619, 0.36, 10.815], [5.454, 3.688, 14.17]]}, "structure_after_r2SCAN": {"cell_angstrom": [10.5, 10.5, 28.0], "elements": "O O Si O O O O O O Si Si O Si Si Si O O O Si O O O Si O O O Si Si O O Si O O O Si O Si O O Si O O O O O Si O Si O Si Si O O Si Si Si O O O O O Si O O O O Si Si O O O O Hf Hf O Hf O O Hf O Hf O O Hf Hf O Hf O Hf O O O O O O Hf O O O O O Hf O Hf O O Hf Hf O O Hf O O O O O O O O O Hf O O O O Hf O O Hf Hf Hf O O Hf O Hf Hf O O O O O Hf O O O O O O Mg O O Mg Mg Mg Mg Mg Mg O Mg", "tags": "1000010001111101010001000001111010010001110111011001110010010001001010101112121211112221212222111111221111212121222121221211221211112222222211221111111111111111", "positions_angstrom": [[5.115, 4.245, 10.13], [2.27, 1.735, 8.35], [4.449, 5.534, 6.152], [8.019, 7.15, 5.159], [8.524, 3.012, 6.384], [10.345, 5.102, 10.415], [5.318, 6.712, 5.411], [0.569, 9.319, 8.6], [6.514, 10.289, 7.65], [2.972, 0.782, 9.652], [1.54, 7.251, 12.216], [5.921, 8.909, 9.805], [9.889, 0.721, 13.893], [5.552, 0.258, 13.626], [6.81, 8.898, 8.467], [8.579, 1.414, 13.225], [5.598, 1.404, 5.787], [8.323, 9.077, 9.064], [6.651, 0.181, 6.052], [6.735, 7.722, 7.357], [9.37, 0.597, 7.803], [6.449, 1.019, 10.429], [8.494, 4.187, 7.496], [1.124, 5.967, 8.275], [9.398, 8.479, 6.85], [2.342, 7.92, 7.128], [1.857, 1.486, 6.762], [9.726, 3.62, 10.167], [4.071, -0.062, 10.889], [9.808, 2.798, 17.933], [0.365, 1.057, 11.212], [7.057, 4.287, 8.197], [3.574, 3.892, 12.29], [2.818, 5.676, 6.058], [5.484, 4.293, 8.542], [1.365, -0.377, 16.622], [4.62, 2.615, 6.284], [8.17, 0.663, 5.615], [8.886, 5.684, 7.08], [2.975, 4.948, 13.388], [1.636, 8.672, 12.99], [1.467, 4.598, 13.907], [1.88, 10.378, 6.53], [2.855, 6.384, 12.643], [4.062, 10.154, 13.969], [1.237, 5.734, 9.851], [4.791, 5.529, 7.747], [0.172, 5.575, 14.048], [6.114, 9.817, 12.38], [1.972, 9.331, 7.763], [1.638, 6.504, 6.808], [8.302, 3.062, 10.656], [0.651, 0.898, 12.855], [3.603, 3.746, 10.672], [9.27, 1.555, 6.48], [6.573, 7.714, 5.737], [1.489, 7.166, 10.594], [0.367, 1.914, 6.203], [4.869, 4.063, 5.552], [0.372, 2.626, 10.766], [4.868, 2.918, 7.886], [9.285, 6.987, 6.198], [3.149, 9.836, 8.755], [3.563, 2.208, 10.309], [9.59, 3.572, 8.524], [6.321, 9.27, 5.265], [5.663, 10.169, 10.849], [9.541, 9.507, 8.106], [1.761, 0.403, 10.726], [3.066, 2.214, 5.965], [2.481, 4.719, 10.059], [0.346, 6.641, 5.807], [6.483, 6.49, 17.056], [8.307, 3.997, 18.527], [6.612, -0.142, 18.906], [3.152, 0.013, 21.105], [6.893, 2.634, 15.672], [8.402, 9.105, 20.626], [5.028, 8.947, 18.533], [6.651, 6.7, 22.639], [10.36, 1.132, 17.05], [6.845, 7.873, 18.51], [10.165, 5.097, 18.997], [6.41, 1.095, 16.954], [10.152, 5.261, 21.116], [3.148, 3.887, 22.59], [8.406, 2.596, 22.212], [9.418, 4.679, 14.365], [4.904, 7.848, 22.21], [4.848, -0.422, 16.89], [1.404, 6.377, 20.824], [4.901, 1.132, 20.819], [4.903, 6.379, 20.821], [3.15, 9.137, 22.573], [8.384, 0.21, 17.001], [8.452, 9.123, 18.426], [10.106, 7.834, 18.923], [0.183, 6.505, 12.719], [0.229, 6.76, 15.199], [10.235, -0.072, 18.867], [10.151, 6.699, 22.639], [3.152, 5.26, 21.116], [3.115, -0.524, 18.931], [1.318, 3.824, 18.406], [1.681, 2.01, 17.644], [6.89, 2.604, 18.352], [6.651, 5.263, 21.113], [5.034, 3.77, 18.408], [10.156, 1.446, 22.632], [6.591, 5.112, 19.03], [8.402, 7.851, 22.211], [3.063, 7.753, 15.218], [8.407, 3.855, 20.633], [1.406, 1.131, 20.814], [1.398, 9.103, 20.626], [1.326, 5.097, 16.952], [6.654, 9.143, 22.582], [8.346, 5.422, 17.073], [4.908, 9.104, 20.627], [10.157, 3.889, 22.59], [1.252, 9.061, 18.536], [3.152, 1.443, 22.639], [6.455, 7.691, 15.519], [4.594, 2.112, 17.365], [4.898, 3.853, 20.633], [4.902, 2.596, 22.214], [4.513, 7.317, 17.567], [6.653, 3.89, 22.584], [1.316, 8.505, 15.207], [8.249, 3.101, 14.3], [10.201, 6.488, 17.331], [3.179, 4.561, 18.915], [8.401, 6.38, 20.822], [10.154, 0.012, 21.106], [6.652, 1.449, 22.635], [1.402, 7.847, 22.21], [6.652, 0.014, 21.107], [3.155, 6.697, 22.642], [10.152, 9.141, 22.581], [8.404, 1.131, 20.819], [1.452, 7.657, 17.198], [6.92, 3.9, 13.199], [1.405, 2.596, 22.212], [1.402, 3.852, 20.631], [10.097, 1.771, 15.165], [5.213, 4.918, 16.823], [5.444, 1.805, 13.219], [6.504, -0.05, 14.935], [3.936, 4.845, 14.652], [8.001, 9.055, 15.247], [8.95, 8.101, 16.745], [9.832, 9.721, 14.5], [2.777, 10.208, 12.418], [8.235, 1.171, 9.827], [3.174, 0.766, 17.288], [6.596, 2.65, 11.689], [3.298, 6.037, 16.378], [4.756, 8.746, 15.311], [9.614, 0.278, 10.698], [5.367, 3.489, 14.392]]}, "notes_on_the_results": {"known_limit": "The melt's height was fixed by an assumed volume for each oxide, mostly near its crystal's, so the added thickness largely repeats that input, and says little about which volumes suit a glass. Also, the blank's own HfO₂ opens about two Si–O–Si bridges a cell, and leaves about four more oxygens on one Si, so a gain in bridges against the blank needn't mean that a layer makes any. "}, "run_times": ["melt and quench of 2 cells with the learned potential PET-MAD, 64 runs (160 atoms): 1,959 to 4,689 s each on 4 vCPUs (AMD EPYC, Intel Xeon).", "r²SCAN relaxation, 128 runs (160 atoms): 95 to 532 s each on 16 vCPUs (AMD EPYC, Intel Xeon).", "HSE06 single point, 4 runs (160 atoms): 400 to 609 s each on 16 vCPUs (AMD EPYC, Intel Xeon)."]}